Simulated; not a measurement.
{"formula": "CaNiIn6", "space_group": "P4/mmm", "property": "optical response and colour of a metal", "method": {"name": "r²SCAN", "program": "dft", "known_error": "In our tests on 21 metals, its reflectance near 633 nm missed the measured one by 4 percentage points in the median, but by 19 to 28 in copper, TiN and AuAl₂, and in an earlier test by 38 in VN."}, "notes": ["The spectrum is that of independent particles, without local fields or spin–orbit coupling. The free electrons' damping isn't calculated, but taken as 0.1 eV. The transitions between bands are smeared by 0.1 eV, and their lifetimes, which would smooth peaks and dips, are left out.", "A reflectance is a flat surface's at normal incidence, and the colour is that of its mirror reflection in daylight. They and ε are means over polarisations. The film is free-standing and has that mean ε, and the sunlight is AM1.5G. The sphere is far smaller than the wavelength, and a value for a range is a mean over photon energy.", "The lowest plasmon is taken as the first energy at which ε₁ rises through zero with an ε₂ under 2, or under 5 if that zero is sharp. The strongest peak of energy loss can lie far higher. Over 8 eV ε₁ often grazes zero, so the plasmon can be many eV wide, and another zero could have counted. Its energy hasn't been tested against measurement."], "values": {"unscreened_plasma_energy_of_free_electrons_eV": 5.08, "least_unscreened_plasma_energy_over_polarisations_eV": 4.87, "polarisation_of_plasmon_and_onset": "none, as they are those of the mean ε", "lowest_plasmon_eV": 11.84, "interband_onset_eV": null, "reflectance_percent": {"450 nm": 69, "550 nm": 67, "633 nm": 63, "650 nm": 62}, "permittivity_at_633_nm": {"ε1": -2.1, "ε2": 34}, "interband_ε2": {"0.5 eV": 67, "0.75 eV": 47, "1 eV": 33, "1.25 eV": 29, "1.5 eV": 25, "2 eV": 34, "3 eV": 13, "5 eV": 4.0}, "plasmonic_quality_−ε1/ε2_at_633_nm": 0.06, "colour_CIELAB": {"L*": 85, "a*": 0, "b*": -2, "C*": 2}, "sunlight_absorbed_by_an_opaque_piece_percent": 34, "daylight_through_a_10_nm_film_percent": 14, "width_of_hyperbolic_range_eV": 0.0, "absorption_of_a_small_sphere_in_water_um2_per_um3": {"400 to 700 nm": 11, "700 to 1350 nm": 5.0}, "mean_interband_ε2_from_800_to_2500_nm": 38}, "structure": {"cell": {"a": 4.487, "c": 9.639}, "sites": [["Ca", "1a", 0, 0, 0], ["Ni", "1b", 0, 0, 0.5], ["In", "2h", 0.5, 0.5, 0.1433], ["In", "4i", 0, 0.5, 0.3435]], "relaxed_in": "r²SCAN", "starting_structure": "a guess, made by putting other elements into a known structure and scaling its cell"}, "ground_state": {"method": "r²SCAN", "program": "dft", "energy_above_hull_meV_per_atom": 43, "magnetic_order": "none"}, "notes_on_the_results": {"notes": ["The free electrons' plasma energy is 5.08 eV (5.2 across c and 4.9 along c). The mean ε₁ first rises through zero at 1.52 eV, but with an ε₂ of 26 that is too damped to count as a plasmon. The lowest zero that is sharp, or has little loss, is the plasmon at 11.84 eV.", "Up to 8 eV, the mean ε₂ of the transitions between bands has a local peak of 34 at 2.0 eV. It is already over 1 at 0.3 eV, the lowest energy that is looked at, so no onset is given. A clear window, in which it stays under 1 just above the plasmon, is looked for only where the plasmon lies under 5 eV.", "At 633 nm, by axis, ε is 4.0 + 34i across c and −14 + 34i along c. Depending on the polarisation, it reflects 60% across c and 70% along c, a contrast of 10 points.", "Between 0.5 and 5 eV, a small sphere of it in water absorbs with its most prominent peak at 1.50 eV, where its cross-section for each volume is 6.9 μm² per μm³ and ε is −2.0 + 19i for the polarisation that absorbs most. By 5 eV that cross-section has risen further, to 107. The sphere's plasmon needs ε₁ near −3.5 and a small ε₂.", "From 1.60 eV to 2.00 eV, ε₁ is negative for one polarisation and positive for another, and that is the widest of several such stretches. But to count as hyperbolic it has to be larger in size than ε₂ in both, and no such range is 0.05 eV wide. Within that stretch it comes nearest at 1.84 eV, where ε is 6.7 + 27i across c and −14 + 39i along c."]}, "run_times": {"this_property": ["r²SCAN single point with independent-particle optics (8 atoms, 294 k-points, 147-point k-mesh for the optics, 119 bands, k·p interpolation between the k-points): 75 s on 4 vCPUs (AMD EPYC)."]}}